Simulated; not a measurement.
{"formula": "ScHf2Ag", "space_group": "Pmma", "property": "plasma frequency and Fermi velocity", "method": {"name": "r²SCAN", "program": "The DFT code and BoltzTraP2 26.3.1", "known_error": "In our tests on 28 metals, its plasma frequencies missed the measured ones by 13% in the median and were mostly too high, most of all in the magnets Fe and FeSn, at 1.7 and 2.6 times the measured."}, "notes": ["BoltzTraP2 interpolated the bands from 518 irreducible k-points. The sums over the Fermi surface are at 300 K, without spin–orbit coupling. The plasma frequency is Drude's, unscreened. All electrons are taken to have one mean free path λ, which isn't calculated. Correlations that make electrons heavier are left out."], "values": {"plasma_frequency_eV": 3.09, "rms_fermi_velocity_1e5_m_per_s": 3.32, "resistivity_times_mean_free_path_1e-16_ohm_m2": 18.4, "lowest_plasma_frequency_eV": 2.56, "highest_plasma_frequency_eV": 3.36, "resistivity_times_mean_free_path_along_best_axis_1e-16_ohm_m2": 15.7, "resistivity_times_mean_free_path_along_worst_axis_1e-16_ohm_m2": 25.2}, "structure": {"cell": {"a": 4.988, "b": 3.218, "c": 10.553}, "sites": [["Sc", "2e", 0.25, 0, 0.142], ["Hf", "2e", 0.25, 0, 0.6685], ["Hf", "2f", 0.25, 0.5, 0.4117], ["Ag", "2f", 0.25, 0.5, 0.906]], "relaxed_in": "r²SCAN", "starting_structure": "a calculated one from the Alexandria database"}, "ground_state": {"method": "r²SCAN", "program": "dft", "energy_above_hull_meV_per_atom": 43, "magnetic_order": "none"}, "notes_on_the_results": {"notes": ["The plasma frequency is 3.36 eV along b, 3.29 along a and 2.56 along c, with a root mean square of 3.09. On their own k-mesh, these sums have 0.70 states per eV and atom at the Fermi level.", "The resistivity times λ is 15.7 × 10⁻¹⁶ Ω m² along a, 16.9 along b and 25.2 along c, with a harmonic mean of 18.4."]}, "run_times": {"this_property": ["r²SCAN single point with band energies (8 atoms, 270 k-points, bands at 88 k-points): 26 s on 4 vCPUs (AMD EPYC).", "r²SCAN single point with band energies, 4 runs (8 atoms, 270 k-points): from 7 s (bands at 224 k-points) to 36 s (bands at 320 k-points) on 16 vCPUs, summing to 73 s.", "BoltzTraP2, band interpolation and Boltzmann transport, 3 runs (8 atoms, 8 bands): from 3 s (88 irreducible k-points) to 4 s (518 irreducible k-points) on 4 vCPUs (AMD EPYC), summing to 11 s.", "Together these used 22 vCPU-minutes."]}}